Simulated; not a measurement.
{"material": "amorphous SiO₂/largely crystalline HfO₂ with an oxide layer of 50% Ag and 50% Y, at 10.9×10¹⁴ cations/cm²", "family": "thinner and thicker dipole layers between amorphous silica and largely crystalline hafnia", "design": {"dopant": "Ag", "codopant": "Y", "share": 50, "cations": 12}, "added_cations_1e14_per_cm2": {"Ag": 5.44, "Y": 5.44}, "method": "Learned potentials made this structure. NEP89 quenched the two films, and PET-MAD relaxed them, and then, with every mass set to 25 u, melted the middle of the stack at 5000 K, held it at 3200 K for 4.5 ps, cooled it to 1400 K in 9 ps and then to 100 K, and relaxed it. r²SCAN at 500 eV (PAW, Γ point, dipole correction) then relaxed it for up to 12 steps, towards 0.12 eV/Å. Atoms tagged 0 stayed where the potentials put them, and those tagged 2 moved as one body. The undoped stacks' and crystalline oxides' values were calculated beforehand in the DFT code, with the same PAW files. A threshold shift is the vacuum step of a blank, which is the same stack with a layer of HfO₂, less this stack's. The blank's layer has as many cations as this one. What HSE06 adds to the blank is taken from a blank with eight. No cell was tested for whether bonds still join the silica to the hafnia.", "check_against_measurements": "At this dose the method failed its check. With La, Al and Y, mean shifts from the blank were 0.37 V off, where predicting no shift gives 0.29, though the three came out in the measured order. From the stack with no layer, which wasn't the check's zero, they were 0.20 V off. The measured values were interpolated or scaled from other doses, and the other elements and quantities are unchecked at this one. No measured shift was compared for Ag. Measured with Y alone, in other stacks: −0.14 V for 0.1 nm of its oxide, and −0.22 V for 0.7 nm (Zheng et al., IEEE Transactions on Electron Devices, 2022).", "limits": "There is no silicon channel, gate metal or fixed charge, and the layer was put at the interface by hand. The potentials have no explicit long-range electrostatics. PET-MAD's energies favour large dipoles more than r²SCAN's do, so it probably exaggerates differences between layers. The slab's free faces can set its gap. The melt's height is fixed by an assumed volume for each oxide, which the added thickness mostly repeats.", "note": "This is one small glass. Its step scatters from glass to glass by 0.6 to 1.2 V, depending on the layer, so only the mean of many is a prediction. A state's shares are as the DFT code divides it among the atoms, and another division would give other shares.", "zero_of_the_shifts": "The blank only adds HfO₂ to HfO₂, which should shift nothing, yet its vacuum step lies 0.41 ± 0.05 V from that of the stack with no layer, for an unknown cause. So the zero of these shifts is unsure by about that much, and those from the blank were mostly more negative than the measured ones.", "threshold_shift_of_all_cells_V": {"mean": -1.019, "standard_error": 0.088, "cells": 117, "mean_from_the_stack_with_no_layer": -0.579}, "r2SCAN": {"vacuum_step_hafnia_less_silica_eV": -2.174, "slab_gap_eV": 2.481, "highest_filled_state_shares": {"Si": 0.01, "O": 0.52, "Hf": 0.01, "Ag": 0.44, "Y": 0.02}, "lowest_empty_state_shares": {"Si": 0.01, "O": 0.41, "Hf": 0.03, "Ag": 0.49, "Y": 0.05}, "threshold_shift_V": 0.099, "largest_force_left_eV_per_angstrom": 0.062, "dopants": {"Ag": {"effective_coordination_number": 2.78, "oxygen_bond_angstrom": 2.281, "share_of_its_oxygens_on_Si": 0.56, "share_of_its_oxygens_on_Hf": 0.38}, "Y": {"effective_coordination_number": 4.87, "oxygen_bond_angstrom": 2.236, "share_of_its_oxygens_on_Si": 0.54, "share_of_its_oxygens_on_Hf": 0.38}}, "Si_O_Si_bridges": 42, "oxygens_on_one_Si": 12, "O_O_bonds": 0}, "structure_from_the_learned_potentials": {"cell_angstrom": [10.5, 10.5, 30.0], "elements": "Si Si Si O O Si O Si O O O O O Si O Si O Si O O O Si O O Si O O O O O Si Si Si O Si Si O Si O O O O Si O Si O O O O O Si Si O O O Si Si O O O Si O O Si O O O O O O O O Hf O O O Hf O O O O O O O O O O O Hf Hf O O O O Hf O Hf Hf Hf Hf Hf O O O O Hf O Hf O Hf Hf O O O O Hf O O Hf O Hf Hf Hf O O Hf Hf O Hf Hf O O O O Hf O O O O O O O O O O Ag Y O Y Ag O O O O O O O O Ag Ag O Y Y Ag O Ag Y Y", "tags": "100000100111101010100010000011111100110000011010001111111110111101101000122212212212222111111221112121211212122211211122211221112212212111221221111111111111111111111111", "positions_angstrom": [[2.899, 5.518, 11.376], [4.351, 6.326, 8.865], [2.448, 8.462, 8.016], [2.838, 4.144, 6.176], [7.627, 9.33, 5.318], [5.653, 1.527, 7.765], [5.061, 0.876, 9.096], [7.677, 0.293, 6.012], [6.146, 0.677, 6.446], [1.75, 4.771, 10.532], [8.875, 6.431, 14.637], [3.755, 6.47, 10.355], [3.514, 8.488, 12.673], [7.079, 5.138, 6.118], [8.514, 7.856, 12.406], [1.261, 4.443, 6.426], [8.746, 1.358, 9.923], [0.442, 7.311, 6.366], [5.07, 9.198, 10.578], [1.574, 8.473, 6.632], [0.241, 3.421, 5.624], [9.214, 2.897, 5.941], [9.085, 5.321, 12.241], [8.537, 1.519, 5.282], [8.112, 7.9, 5.948], [5.745, 7.101, 8.706], [7.882, 7.853, 7.569], [10.353, 6.924, 7.817], [9.814, 4.317, 9.9], [0.027, 9.562, 12.015], [10.453, 7.734, 9.256], [9.672, 8.377, 11.39], [8.218, 6.414, 13.152], [0.011, 7.042, 10.748], [7.291, 6.694, 8.558], [4.309, 4.074, 6.854], [5.27, 10.28, 13.128], [5.895, 1.274, 13.359], [3.362, 9.729, 8.364], [4.557, 2.524, 7.167], [8.149, 4.062, 5.557], [8.451, 0.153, 7.43], [8.473, 1.536, 8.299], [9.272, 8.772, 9.784], [4.151, 10.226, 9.681], [7.405, 5.312, 7.71], [1.359, 8.542, 9.196], [3.285, 7.091, 7.93], [7.002, 2.208, 8.368], [9.685, 7.836, 5.514], [4.338, 9.621, 11.986], [8.603, 4.918, 10.724], [7.917, 6.219, 9.986], [3.922, 4.514, 12.021], [9.427, 2.028, 12.301], [2.884, 7.378, 13.659], [8.151, 2.124, 11.292], [6.843, 1.487, 12.046], [4.02, 6.462, 14.347], [4.376, 4.826, 8.289], [2.981, 2.282, 14.05], [6.72, 5.912, 13.204], [1.081, 2.318, 9.782], [0.829, 3.868, 9.549], [0.984, 4.418, 8.045], [3.285, 0.14, 11.071], [4.559, 2.229, 13.375], [9.368, 2.627, 7.539], [7.618, 3.635, 10.938], [7.318, 6.586, 5.384], [1.026, 5.926, 5.788], [5.529, 4.662, 5.929], [1.327, 9.9, 20.496], [3.787, 6.348, 22.896], [6.274, 1.102, 24.655], [3.787, 9.848, 22.897], [6.477, 2.995, 20.639], [6.317, 6.349, 22.698], [1.07, 6.344, 22.719], [5.149, 4.596, 21.033], [6.273, 4.6, 24.652], [3.475, 1.094, 24.716], [5.467, 1.134, 20.915], [8.714, 8.096, 24.718], [1.029, 4.595, 24.675], [6.274, 8.105, 24.648], [9.044, 2.841, 22.904], [2.718, 10.06, 18.812], [6.564, 9.685, 20.65], [3.964, 8.21, 19.193], [5.175, 8.075, 21.057], [3.532, 8.097, 17.298], [0.07, 9.842, 18.914], [6.316, 9.855, 22.694], [2.326, 6.345, 24.299], [5.397, 3.0, 18.884], [1.101, 6.302, 20.655], [9.09, 4.519, 19.269], [10.161, 1.093, 23.198], [9.397, 1.103, 18.866], [7.567, 9.846, 24.283], [2.397, 4.718, 20.574], [1.071, 9.846, 22.718], [2.797, 2.7, 19.007], [4.977, 6.36, 19.079], [2.326, 2.844, 24.298], [5.955, 4.615, 16.005], [10.158, 4.593, 23.201], [8.083, 10.091, 19.419], [7.567, 6.346, 24.285], [2.326, 9.846, 24.299], [9.043, 9.844, 22.902], [10.43, 8.13, 21.017], [2.536, 1.044, 20.834], [6.318, 2.844, 22.696], [1.33, 2.769, 20.552], [0.058, 2.89, 18.941], [7.676, 4.66, 20.75], [7.566, 2.842, 24.284], [3.474, 8.095, 24.715], [4.905, 4.598, 23.179], [3.879, 4.478, 19.237], [6.5, 6.358, 20.52], [1.071, 2.84, 22.716], [3.789, 2.847, 22.9], [9.16, 8.088, 19.234], [4.076, 1.083, 19.175], [3.023, 5.212, 17.697], [4.904, 8.099, 23.177], [4.906, 1.098, 23.178], [2.366, 7.929, 20.358], [1.03, 8.097, 24.676], [8.713, 4.592, 24.716], [7.7, 8.008, 20.785], [10.16, 8.096, 23.201], [10.356, 6.236, 19.117], [10.457, 1.086, 20.93], [8.06, 2.392, 19.644], [1.03, 1.097, 24.675], [8.716, 1.092, 24.717], [10.418, 4.508, 21.081], [9.044, 6.345, 22.906], [3.473, 4.597, 24.714], [5.27, 9.75, 19.158], [2.697, 0.997, 14.992], [2.048, 3.31, 16.762], [2.828, 9.956, 16.412], [8.294, 4.165, 17.491], [6.681, 2.713, 16.81], [0.574, 4.215, 12.926], [7.838, 6.379, 18.933], [2.114, 8.229, 14.822], [4.577, 0.884, 17.216], [6.209, 7.583, 16.46], [2.119, 6.387, 12.583], [1.816, 2.285, 12.925], [3.106, 3.684, 14.844], [6.668, 1.605, 14.745], [0.131, 7.551, 14.909], [9.059, 1.631, 14.509], [8.686, 1.379, 16.969], [4.452, 6.312, 16.446], [0.842, 1.02, 11.458], [8.73, 9.819, 16.458], [9.143, 7.939, 17.241], [5.896, 9.667, 16.573], [7.802, 6.229, 16.569], [5.099, 4.588, 13.726]]}, "structure_after_r2SCAN": {"cell_angstrom": [10.5, 10.5, 30.0], "elements": "Si Si Si O O Si O Si O O O O O Si O Si O Si O O O Si O O Si O O O O O Si Si Si O Si Si O Si O O O O Si O Si O O O O O Si Si O O O Si Si O O O Si O O Si O O O O O O O O Hf O O O Hf O O O O O O O O O O O Hf Hf O O O O Hf O Hf Hf Hf Hf Hf O O O O Hf O Hf O Hf Hf O O O O Hf O O Hf O Hf Hf Hf O O Hf Hf O Hf Hf O O O O Hf O O O O O O O O O O Ag Y O Y Ag O O O O O O O O Ag Ag O Y Y Ag O Ag Y Y", "tags": "100000100111101010100010000011111100110000011010001111111110111101101000122212212212222111111221112121211212122211211122211221112212212111221221111111111111111111111111", "positions_angstrom": [[2.927, 5.349, 11.312], [4.351, 6.326, 8.865], [2.448, 8.462, 8.016], [2.838, 4.144, 6.176], [7.627, 9.33, 5.318], [5.653, 1.527, 7.765], [5.048, 0.899, 9.105], [7.677, 0.293, 6.012], [6.146, 0.677, 6.446], [1.734, 4.628, 10.523], [9.145, 6.196, 14.504], [3.731, 6.393, 10.344], [3.701, 8.206, 12.51], [7.079, 5.138, 6.118], [8.595, 7.772, 12.417], [1.261, 4.443, 6.426], [8.776, 1.314, 9.897], [0.442, 7.311, 6.366], [5.16, 9.148, 10.463], [1.574, 8.473, 6.632], [0.241, 3.421, 5.624], [9.214, 2.897, 5.941], [9.198, 5.23, 12.123], [8.537, 1.519, 5.282], [8.112, 7.9, 5.948], [5.745, 7.101, 8.706], [7.882, 7.853, 7.569], [10.353, 6.924, 7.817], [9.786, 4.185, 9.819], [0.069, 9.525, 12.024], [10.471, 7.724, 9.254], [9.728, 8.33, 11.393], [8.374, 6.285, 13.085], [0.086, 7.023, 10.735], [7.291, 6.694, 8.558], [4.309, 4.074, 6.854], [5.356, 10.069, 13.055], [5.994, 1.053, 13.279], [3.362, 9.729, 8.364], [4.557, 2.524, 7.167], [8.149, 4.062, 5.557], [8.451, 0.153, 7.43], [8.473, 1.536, 8.299], [9.272, 8.725, 9.807], [4.191, 10.199, 9.654], [7.405, 5.312, 7.71], [1.355, 8.568, 9.187], [3.285, 7.091, 7.93], [7.002, 2.208, 8.368], [9.685, 7.836, 5.514], [4.426, 9.442, 11.899], [8.611, 4.823, 10.657], [7.926, 6.155, 9.971], [4.002, 4.348, 11.885], [9.503, 1.95, 12.27], [3.043, 7.156, 13.536], [8.212, 2.037, 11.275], [6.923, 1.318, 11.971], [4.168, 6.207, 14.189], [4.376, 4.826, 8.289], [3.113, 2.107, 14.016], [6.879, 5.782, 13.197], [1.081, 2.21, 9.714], [0.817, 3.764, 9.504], [0.984, 4.418, 8.045], [3.334, -0.003, 11.081], [4.682, 2.042, 13.302], [9.368, 2.627, 7.539], [7.629, 3.548, 10.974], [7.318, 6.586, 5.384], [1.026, 5.926, 5.788], [5.529, 4.662, 5.929], [1.642, 9.503, 20.18], [4.132, 5.946, 22.566], [6.62, 0.7, 24.326], [4.133, 9.446, 22.568], [6.819, 2.602, 20.308], [6.662, 5.947, 22.369], [1.415, 5.942, 22.39], [5.48, 4.197, 20.722], [6.619, 4.198, 24.323], [3.82, 0.693, 24.386], [5.803, 0.74, 20.605], [9.06, 7.694, 24.389], [1.374, 4.193, 24.346], [6.62, 7.703, 24.319], [9.389, 2.44, 22.574], [3.038, 9.663, 18.59], [6.89, 9.3, 20.316], [4.282, 7.829, 18.885], [5.507, 7.682, 20.738], [3.779, 7.76, 17.02], [0.411, 9.462, 18.562], [6.662, 9.454, 22.365], [2.671, 5.944, 23.969], [5.715, 2.623, 18.582], [1.453, 5.904, 20.306], [9.414, 4.151, 18.945], [10.507, 0.691, 22.869], [9.727, 0.713, 18.508], [7.912, 9.445, 23.954], [2.731, 4.296, 20.377], [1.416, 9.445, 22.388], [3.133, 2.323, 18.748], [5.299, 5.959, 18.767], [2.671, 2.442, 23.969], [6.175, 4.281, 15.802], [10.504, 4.191, 22.872], [8.428, 9.727, 19.126], [7.912, 5.944, 23.956], [2.671, 9.444, 23.97], [9.389, 9.442, 22.572], [10.762, 7.736, 20.698], [2.846, 0.658, 20.561], [6.664, 2.443, 22.366], [1.653, 2.373, 20.241], [0.417, 2.514, 18.568], [7.996, 4.266, 20.428], [7.912, 2.441, 23.955], [3.82, 7.694, 24.385], [5.251, 4.196, 22.85], [4.158, 4.09, 18.991], [6.822, 5.966, 20.194], [1.416, 2.438, 22.387], [4.135, 2.445, 22.57], [9.475, 7.719, 18.919], [4.396, 0.7, 18.889], [3.145, 4.979, 17.634], [5.25, 7.698, 22.848], [5.252, 0.696, 22.849], [2.698, 7.527, 20.071], [1.375, 7.695, 24.346], [9.058, 4.191, 24.387], [8.017, 7.623, 20.45], [10.505, 7.694, 22.871], [10.691, 5.86, 18.785], [10.776, 0.701, 20.598], [8.398, 2.018, 19.298], [1.376, 0.695, 24.346], [9.062, 0.69, 24.388], [10.734, 4.108, 20.741], [9.39, 5.943, 22.577], [3.818, 4.195, 24.384], [5.602, 9.355, 18.835], [2.829, 0.753, 14.848], [1.841, 3.268, 16.595], [3.01, 9.647, 16.207], [8.617, 3.808, 17.164], [6.959, 2.402, 16.574], [0.603, 4.069, 12.953], [8.173, 5.974, 18.639], [2.315, 8.063, 14.667], [4.782, 0.484, 16.952], [6.377, 7.21, 16.276], [2.171, 6.182, 12.548], [1.932, 2.2, 12.899], [3.294, 3.474, 14.864], [6.816, 1.284, 14.641], [0.329, 7.428, 14.917], [9.37, 1.444, 14.418], [9.027, 1.011, 16.648], [4.629, 5.909, 16.26], [0.938, 0.946, 11.432], [8.96, 9.445, 15.895], [9.34, 7.638, 16.965], [6.13, 9.305, 16.196], [7.981, 5.871, 16.322], [5.285, 4.368, 13.511]]}, "run_times": ["melt and quench of 2 cells with the learned potential PET-MAD, 64 runs (168 atoms): 2,908 to 5,626 s each on 4 vCPUs (AMD EPYC, Intel Xeon).", "r²SCAN relaxation, 120 runs (168 atoms): 112 to 866 s each on 16 vCPUs (AMD EPYC, Intel Xeon).", "HSE06 single point, 4 runs (168 atoms): 666 to 1,757 s each on 16 vCPUs (AMD EPYC, Intel Xeon)."]}